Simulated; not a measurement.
{"formula": "Y2Ag2In", "space_group": "P4/mbm", "property": "orbital make-up of the electronic states", "method": {"name": "r²SCAN, with Löwdin's projections of the states", "program": "our DFT code", "known_error": "In our tests on 61 crystals, our DFT code and VASP agreed within 0.05 eV on a centre and 1 point on a share nine times in ten, but another choice of orbitals often changes a share by 10 to 60% of itself, and typically moves a centre by 0.1 eV, or by 0.3 for an early metal's d and 0.7 for a metal's p."}, "notes": ["Our DFT code projects the states on free atoms' orbitals, made orthogonal by Löwdin's method, and our own script averages over energy, so counts and shares are approximate.", "A shell's centre is the mean energy of the middle 80% of its filled states, over all its element's atoms, and its marks are the means around their 10% and 90% points. Its count includes its share of the bonds, so a formally empty shell has one too.", "Energies are from the Fermi level, and states are counted down to −12 eV, or −17 for Y 4d, In 5s and In 5p. A shell may have gaps between its marks, so its centre is a mean and needn't be a level. Weight in a distant band can pull a mark far out, and the centre too.", "Densities of states are of both spins, and are converged to about 5%, except beside narrow peaks and in dips. Those at the Fermi level are averaged over about 0.1 eV, so beside a steep edge they take in its tail.", "The rest of the states lies in shells that aren't named, such as most elements' outer s, or in no orbital, as between the atoms. Most metals' empty p shells aren't projected on, so their neighbours' counts and shares take in part of that weight.", "The d shell of Y is wide enough to take in part of the neighbours' states, so its weight in the filled states and at the Fermi level can be too high.", "These states are calculated without spin–orbit coupling, which would split In 5p."], "structure": {"cell": {"a": 7.813, "c": 3.904}, "sites": [["Y", "4g", 0.1722, 0.6722, 0], ["Ag", "4h", 0.3734, 0.8734, 0.5], ["In", "2b", 0, 0, 0.5]], "relaxed_in": "r²SCAN", "starting_structure": "a calculated one from the Alexandria database"}, "values": {"filled_shells": {"Y 4d": {"electrons_per_atom": 2.1, "centre_eV": -2.01, "lower_mark_eV": -5.7, "upper_mark_eV": -0.2}, "Ag 4d": {"electrons_per_atom": 9.7, "centre_eV": -5.46, "lower_mark_eV": -6.1, "upper_mark_eV": -4.8}, "In 5s": {"electrons_per_atom": 1.3, "centre_eV": -5.61, "lower_mark_eV": -7.1, "upper_mark_eV": -2.5}, "In 5p": {"electrons_per_atom": 2.6, "centre_eV": -2.0, "lower_mark_eV": -5.0, "upper_mark_eV": -0.4}}, "states_at_the_fermi_level_per_eV_per_atom": 0.78, "mean_states_per_eV_per_atom_in_ranges_from_the_fermi_level": {"−1.5 to 0 eV": 0.57, "−0.3 to 0 eV": 0.77, "0 to 0.3 eV": 0.65, "0 to 1.5 eV": 0.62}, "shares_at_the_fermi_level_percent": {"Y 4d": 60, "In 5p": 14, "Ag 4d": 3, "In 5s": 1, "the rest": 22}, "states_at_the_fermi_level_per_eV_per_atom_of_its_element": {"Y 4d": 1.18, "Ag 4d": 0.059, "In 5s": 0.026, "In 5p": 0.53}}, "ground_state": {"method": "r²SCAN", "program": "our DFT code", "energy_above_hull_meV_per_atom": 8, "magnetic_order": "none"}, "notes_on_the_results": {"notes": ["Within 1.5 eV of the Fermi level the density of states, per eV and atom and averaged over about 0.1 eV, is highest (0.95) at +1.10 eV. It stays above half of that from +0.53 to +1.48 eV. Within 1.5 eV of the Fermi level it is lowest (0.35) at −1.20 eV."]}, "run_times": {"this_property": ["Our DFT code, r²SCAN single point with density of states (10 atoms, 225 k-points, 1,377-point k-mesh for the density of states): 18 s on 16 vCPUs (AMD EPYC)."]}}